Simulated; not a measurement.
{"formula": "C10H7Br3N2O", "space_group": "P-1", "property": "electric field gradients and quadrupole couplings", "method": {"name": "r²SCAN+rVV10", "program": "dft", "known_error": "In our tests on 74 crystals, 83 quadrupole couplings of various elements lay typically 10% from the measured ones, and within 25% four times in five, though small ones can be far off."}, "notes": ["The gradients are for atoms at rest. Vzz is the tensor's principal value of largest size. A coupling is the size of eQVzz/h, for the isotope's tabulated quadrupole moment Q (Stone, IAEA, INDC(NDS)-0833, 2021). A site's number counts its element's sites in the structure's order.", "Our tests had no ²H, and no ¹⁴N in a molecule. Where water or a CH₃, NH₃ or NH₄ group turns, a measured coupling is an average, and can be far smaller.", "The remaining notes are on the crystal's structure and ground state.", "In a crystal of molecules, the gap in r²SCAN+rVV10 was typically 35 to 45% narrower than by G₀W₀ in our tests."], "caution": "Some of these results are doubtful; see the notes after them.", "values": {"sites": {"C1": {"Vzz_1e21_V_per_m2": 2.53, "asymmetry": 0.28}, "C2": {"Vzz_1e21_V_per_m2": -1.92, "asymmetry": 0.38}, "C3": {"Vzz_1e21_V_per_m2": 4.33, "asymmetry": 0.44}, "C4": {"Vzz_1e21_V_per_m2": 2.29, "asymmetry": 0.81}, "C5": {"Vzz_1e21_V_per_m2": 3.14, "asymmetry": 0.22}, "C6": {"Vzz_1e21_V_per_m2": 4.71, "asymmetry": 0.4}, "C7": {"Vzz_1e21_V_per_m2": -2.54, "asymmetry": 0.28}, "C8": {"Vzz_1e21_V_per_m2": 2.98, "asymmetry": 0.37}, "C9": {"Vzz_1e21_V_per_m2": 2.61, "asymmetry": 0.51}, "C10": {"Vzz_1e21_V_per_m2": -3.38, "asymmetry": 0.4}, "H1": {"Vzz_1e21_V_per_m2": 2.76, "asymmetry": 0.05, "isotope": "2H", "quadrupole_coupling_size_MHz": 0.191, "highest_NQR_line_MHz": 0.145}, "H2": {"Vzz_1e21_V_per_m2": 2.83, "asymmetry": 0.06, "isotope": "2H", "quadrupole_coupling_size_MHz": 0.195, "highest_NQR_line_MHz": 0.15}, "H3": {"Vzz_1e21_V_per_m2": 2.75, "asymmetry": 0.05, "isotope": "2H", "quadrupole_coupling_size_MHz": 0.19, "highest_NQR_line_MHz": 0.145}, "H4": {"Vzz_1e21_V_per_m2": 2.76, "asymmetry": 0.02, "isotope": "2H", "quadrupole_coupling_size_MHz": 0.191, "highest_NQR_line_MHz": 0.144}, "H5": {"Vzz_1e21_V_per_m2": 2.79, "asymmetry": 0.06, "isotope": "2H", "quadrupole_coupling_size_MHz": 0.193, "highest_NQR_line_MHz": 0.148}, "H6": {"Vzz_1e21_V_per_m2": 2.65, "asymmetry": 0.04, "isotope": "2H", "quadrupole_coupling_size_MHz": 0.183, "highest_NQR_line_MHz": 0.139}, "H7": {"Vzz_1e21_V_per_m2": 2.78, "asymmetry": 0.06, "isotope": "2H", "quadrupole_coupling_size_MHz": 0.192, "highest_NQR_line_MHz": 0.147}, "O": {"Vzz_1e21_V_per_m2": 23.2, "asymmetry": 0.83, "isotope": "17O", "quadrupole_coupling_size_MHz": 14.4, "highest_NQR_line_MHz": 3.9}, "N1": {"Vzz_1e21_V_per_m2": -8.98, "asymmetry": 0.17, "isotope": "14N", "quadrupole_coupling_size_MHz": 4.44, "highest_NQR_line_MHz": 3.51}, "N2": {"Vzz_1e21_V_per_m2": 2.88, "asymmetry": 0.07, "isotope": "14N", "quadrupole_coupling_size_MHz": 1.42, "highest_NQR_line_MHz": 1.09}, "Br1": {"Vzz_1e21_V_per_m2": 74.3, "asymmetry": 0.02, "Vzz_axis": "towards a neighbouring C", "isotope": "79Br", "quadrupole_coupling_size_MHz": 555, "highest_NQR_line_MHz": 277}, "Br2": {"Vzz_1e21_V_per_m2": 78.2, "asymmetry": 0.07, "Vzz_axis": "towards a neighbouring C", "isotope": "79Br", "quadrupole_coupling_size_MHz": 584, "highest_NQR_line_MHz": 292}, "Br3": {"Vzz_1e21_V_per_m2": 75.4, "asymmetry": 0.15, "Vzz_axis": "towards a neighbouring C", "isotope": "79Br", "quadrupole_coupling_size_MHz": 563, "highest_NQR_line_MHz": 283}}}, "structure": {"cell": {"a": 7.439, "b": 7.77, "c": 10.699, "alpha": 86.23, "beta": 88.37, "gamma": 65.81}, "sites": [["C", "2i", 0.0366, 0.1519, 0.3141], ["C", "2i", 0.1092, 0.9125, 0.7145], ["C", "2i", 0.1145, 0.0084, 0.8273], ["C", "2i", 0.1199, 0.7284, 0.5042], ["C", "2i", 0.1327, 0.6311, 0.395], ["C", "2i", 0.2059, 0.1223, 0.2281], ["C", "2i", 0.2709, 0.7894, 0.525], ["C", "2i", 0.2876, 0.597, 0.3132], ["C", "2i", 0.4293, 0.7568, 0.4426], ["C", "2i", 0.4343, 0.6606, 0.3383], ["H", "2i", 0.0199, 0.9497, 0.1177], ["H", "2i", 0.0189, 0.5822, 0.3785], ["H", "2i", 0.1556, 0.1261, 0.8057], ["H", "2i", 0.2621, -0.0101, 0.182], ["H", "2i", 0.2978, 0.5215, 0.2297], ["H", "2i", 0.3232, 0.1415, 0.275], ["H", "2i", 0.4601, 0.1916, 0.5385], ["O", "2i", 0.3878, 0.949, 0.6512], ["N", "2i", 0.034, 0.2392, 0.4163], ["N", "2i", 0.2587, 0.8871, 0.6317], ["Br", "2i", 0.1219, 0.3172, 0.0881], ["Br", "2i", 0.3287, 0.836, 0.9411], ["Br", "2i", 0.3548, 0.3902, 0.7768]], "relaxed_in": "r²SCAN+rVV10", "starting_structure": "a measured one from the Crystallography Open Database"}, "ground_state": {"method": "r²SCAN+rVV10", "program": "dft", "energy_above_hull_meV_per_atom": 363, "magnetic_order": "none"}, "notes_on_the_results": {"notes": ["By Löwdin's projections, Br1's p orbital along the axis of Vzz holds 1.22 electrons, and the two across it 1.96 each on average; Br2's p orbital along the axis of Vzz holds 1.20 electrons, and the two across it 1.96 each on average; Br3's p orbital along the axis of Vzz holds 1.19 electrons, and the two across it 1.93 each on average. These counts move charge from anions to cations, so they compare only between sites with like neighbours, and to about 0.03 electron. In our tests such counts followed large changes of a gradient, but not always those of about 10%.", "Where the asymmetry is near 1, Vzz's sign and axis say little."]}, "run_times": {"this_property": ["r²SCAN+rVV10 single point with electric field gradients (46 atoms, 75 k-points): 23 s on 16 vCPUs (Intel Xeon).", "r²SCAN+rVV10 single point (46 atoms, 75 k-points): 47 s on 16 vCPUs (Intel Xeon).", "Together these used 19 vCPU-minutes."]}}